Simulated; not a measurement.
{"series": "Permittivity and gap: perovskite SrTiO₃ with n times 1 Al for Ti and 1 F for O, in the lowest arrangement found, stress-free", "what_changes": "the share", "about": "These values are gathered from the members' own records, and the series may have further members that aren't given here. A pair of members is compared in the methods that have both. The methods disagree on it if two put it in opposite orders, each by more than any stated margin, and it's otherwise too close to tell if one is within that margin. Signs are counted likewise. A percentage is null where the mean size is within the margin. Agreement between methods doesn't show that they're right.", "quantities": [{"quantity": "1000 over the mean static permittivity", "methods_and_checks": [{"for": ["n = 0"], "about": "DFT in VASP at 0 K, in small ordered cells, from structures that the learned potential PET-MAD proposed. Each functional has its own relaxations. A ferroelectric cell's permittivity is that of one frozen domain. So a dopant or strain that makes it more polar can lower it here, and yet raise it at room temperature, by bringing the Curie point nearer. No such permittivity has a check against measurements. Of the checks against measurements that bear on such cells, r²SCAN+rVV10 passed 2 and missed 2, as the members' records say. Undoped SrTiO₃ is slightly ferroelectric here in r²SCAN+rVV10 and PBEsol, but not in the LDA, so a change that undoes this can raise its permittivity. The real crystal isn't polar even when cold, because of its ions' quantum motion, which is left out here."}, {"for": ["n = 1 in 8 formula units, Sr₈Ti₇AlO₂₃F", "n = 1 in 4 formula units, Sr₄Ti₃AlO₁₁F"], "about": "DFT in VASP at 0 K, in small ordered cells, from structures that the learned potential PET-MAD proposed. Each functional has its own relaxations. A ferroelectric cell's permittivity is that of one frozen domain. So a dopant or strain that makes it more polar can lower it here, and yet raise it at room temperature, by bringing the Curie point nearer. No such permittivity has a check against measurements. Of the checks against measurements that bear on such cells, r²SCAN+rVV10 passed 2 and missed 3, as the members' records say. It missed the check of changes with doping and alloying. A doped cell is one arrangement in one shape of cell, either of which can decide the sign of a change. Undoped SrTiO₃ is slightly ferroelectric here in r²SCAN+rVV10 and PBEsol, but not in the LDA, so a change that undoes this can raise its permittivity. The real crystal isn't polar even when cold, because of its ions' quantum motion, which is left out here."}], "members": [{"member": "n = 0", "note": "By formal charges, its ions' shifts give a polarisation in µC/cm² of 8.6 in r²SCAN+rVV10, 13.5 in PBEsol and 0 in the LDA. Its own record lists a doubt.", "r²SCAN+rVV10": 1.5, "PBEsol": 3.1, "LDA": 1.5}, {"member": "n = 1 in 8 formula units, Sr₈Ti₇AlO₂₃F", "note": "By formal charges, its ions' shifts give a polarisation in µC/cm² of 8.4 in r²SCAN+rVV10, 11 in PBEsol and 7 in the LDA. Its own record lists a doubt.", "r²SCAN+rVV10": 5.2, "PBEsol": 4.9, "LDA": 6.6}, {"member": "n = 1 in 4 formula units, Sr₄Ti₃AlO₁₁F", "note": "By formal charges, its ions' shifts give a polarisation in µC/cm² of 10 in r²SCAN+rVV10, 10.7 in PBEsol and 8.3 in the LDA. Its own record lists a doubt.", "r²SCAN+rVV10": 11.3, "PBEsol": 8.1, "LDA": 12.0}], "agreement": {"margin": 0.3, "all methods": {"on_each_member's_sign": {"agree": 3, "disagree": 0}, "on_each_pair's_order": {"agree": 3, "disagree": 0}}, "PBEsol against r²SCAN+rVV10": {"on_each_member's_sign": {"agree": 3, "disagree": 0}, "on_each_pair's_order": {"agree": 3, "disagree": 0}, "mean_difference": -0.633, "mean_absolute_difference_as_percent_of_the_mean_size": 28.3, "mean_absolute_difference_in_changes_between_members_as_percent_of_their_mean_size": 49.0}, "LDA against r²SCAN+rVV10": {"on_each_member's_sign": {"agree": 3, "disagree": 0}, "on_each_pair's_order": {"agree": 3, "disagree": 0}, "mean_difference": 0.7, "mean_absolute_difference_as_percent_of_the_mean_size": 11.7, "mean_absolute_difference_in_changes_between_members_as_percent_of_their_mean_size": 14.3}}}, {"quantity": "the permittivity between fields of ±1 MV/cm along the most polarisable axis", "methods_and_checks": [{"for": ["n = 0"], "about": "DFT in VASP at 0 K, in small ordered cells, from structures that the learned potential PET-MAD proposed. Each functional has its own relaxations. Of the checks against measurements that bear on such cells, r²SCAN+rVV10 passed none and missed 1, as the members' records say."}, {"for": ["n = 1 in 8 formula units, Sr₈Ti₇AlO₂₃F", "n = 1 in 4 formula units, Sr₄Ti₃AlO₁₁F"], "about": "DFT in VASP at 0 K, in small ordered cells, from structures that the learned potential PET-MAD proposed. Each functional has its own relaxations. Of the checks against measurements that bear on such cells, r²SCAN+rVV10 passed none and missed 1, as the members' records say. A doped cell is one arrangement in one shape of cell, either of which can decide the sign of a change."}], "members": [{"member": "n = 0", "note": "The field switches it in r²SCAN+rVV10 and PBEsol. Its own record lists a doubt.", "r²SCAN+rVV10": 239.0, "PBEsol": 267.0, "LDA": 195.0}, {"member": "n = 1 in 8 formula units, Sr₈Ti₇AlO₂₃F", "note": "Its own record lists a doubt.", "r²SCAN+rVV10": 131.0, "PBEsol": 142.0, "LDA": 114.0}, {"member": "n = 1 in 4 formula units, Sr₄Ti₃AlO₁₁F", "note": "Its own record lists a doubt.", "r²SCAN+rVV10": 83.5, "PBEsol": 99.9, "LDA": 78.4}], "agreement": {"margin": 5.8, "all methods": {"on_each_member's_sign": {"agree": 3, "disagree": 0}, "on_each_pair's_order": {"agree": 3, "disagree": 0}}, "PBEsol against r²SCAN+rVV10": {"on_each_member's_sign": {"agree": 3, "disagree": 0}, "on_each_pair's_order": {"agree": 3, "disagree": 0}, "mean_difference": 18.5, "mean_absolute_difference_as_percent_of_the_mean_size": 12.2, "mean_absolute_difference_in_changes_between_members_as_percent_of_their_mean_size": 10.9}, "LDA against r²SCAN+rVV10": {"on_each_member's_sign": {"agree": 3, "disagree": 0}, "on_each_pair's_order": {"agree": 3, "disagree": 0}, "mean_difference": -22.0, "mean_absolute_difference_as_percent_of_the_mean_size": 14.6, "mean_absolute_difference_in_changes_between_members_as_percent_of_their_mean_size": 25.0}}}, {"quantity": "the gap, in eV", "methods_and_checks": [{"for": ["n = 0"], "about": "DFT in VASP at 0 K, in small ordered cells, from structures that the learned potential PET-MAD proposed. Each functional has its own relaxations, but for the hybrids and any G₀W₀, which are on the r²SCAN+rVV10 structures. Of the checks against measurements that bear on such cells, HSE06 passed 1 and missed none, as the members' records say."}, {"for": ["n = 1 in 8 formula units, Sr₈Ti₇AlO₂₃F", "n = 1 in 4 formula units, Sr₄Ti₃AlO₁₁F"], "about": "DFT in VASP at 0 K, in small ordered cells, from structures that the learned potential PET-MAD proposed. Each functional has its own relaxations, but for the hybrids and any G₀W₀, which are on the r²SCAN+rVV10 structures. Of the checks against measurements that bear on such cells, HSE06 passed 1 and missed none, as the members' records say. A doped cell is one arrangement in one shape of cell, either of which can decide the sign of a change."}], "members": [{"member": "n = 0", "note": "Its own record lists a doubt.", "r²SCAN+rVV10": 2.38, "PBEsol": 2.12, "LDA": 1.98, "HSE06": 3.49, "dielectric-dependent hybrid": 3.42}, {"member": "n = 1 in 8 formula units, Sr₈Ti₇AlO₂₃F", "note": "Its own record lists a doubt.", "r²SCAN+rVV10": 2.18, "PBEsol": 1.83, "LDA": 1.83, "HSE06": 3.31, "dielectric-dependent hybrid": 3.37}, {"member": "n = 1 in 4 formula units, Sr₄Ti₃AlO₁₁F", "note": "Its own record lists a doubt.", "r²SCAN+rVV10": 2.01, "PBEsol": 1.68, "LDA": 1.7, "HSE06": 3.15, "dielectric-dependent hybrid": 3.35}], "agreement": {"margin": 0.02, "all methods": {"on_each_member's_sign": {"agree": 3, "disagree": 0}, "on_each_pair's_order": {"agree": 2, "disagree": 0, "too_close_to_tell": 1}}, "PBEsol against r²SCAN+rVV10": {"on_each_member's_sign": {"agree": 3, "disagree": 0}, "on_each_pair's_order": {"agree": 3, "disagree": 0}, "mean_difference": -0.313, "mean_absolute_difference_as_percent_of_the_mean_size": 14.3, "mean_absolute_difference_in_changes_between_members_as_percent_of_their_mean_size": 24.3}, "LDA against r²SCAN+rVV10": {"on_each_member's_sign": {"agree": 3, "disagree": 0}, "on_each_pair's_order": {"agree": 3, "disagree": 0}, "mean_difference": -0.353, "mean_absolute_difference_as_percent_of_the_mean_size": 16.1, "mean_absolute_difference_in_changes_between_members_as_percent_of_their_mean_size": 24.3}, "HSE06 against r²SCAN+rVV10": {"on_each_member's_sign": {"agree": 3, "disagree": 0}, "on_each_pair's_order": {"agree": 3, "disagree": 0}, "mean_difference": 1.13, "mean_absolute_difference_as_percent_of_the_mean_size": 51.4, "mean_absolute_difference_in_changes_between_members_as_percent_of_their_mean_size": 8.1}, "dielectric-dependent hybrid against r²SCAN+rVV10": {"on_each_member's_sign": {"agree": 3, "disagree": 0}, "on_each_pair's_order": {"agree": 2, "disagree": 0, "too_close_to_tell": 1}, "mean_difference": 1.19, "mean_absolute_difference_as_percent_of_the_mean_size": 54.3, "mean_absolute_difference_in_changes_between_members_as_percent_of_their_mean_size": 81.1}}}]}